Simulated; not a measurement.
{"formula": "Rb3NpO4", "space_group": "P2/c", "property": "relaxed structure and formation energy", "method": {"name": "r²SCAN+U (U = 1 eV on Np)", "program": "dft", "known_error": "On 18 oxides and halides of Np and Pu in our tests, each left out of the fit of its elements' energies, it missed measured formation enthalpies by 0.04 eV per atom on average, but, partly against estimated enthalpies, it put some halides 0.05 to 0.27 too low."}, "notes": ["A learned potential took the relaxation's first steps, and DFT finished it. No distortion of lower symmetry was looked for, except any that an order of spins or orbitals brings, so the crystal may be unstable against one.", "The values with spin–orbit coupling rest on a further run, with no atom moved and the spins started along c. All the others leave it out.", "The hull is built from a list of measured and predicted phases of these elements, in the same method. Most of those were relaxed by a learned potential and then loosely by DFT, which in a few left the potential's cell as it was.", "The energies of the metals with a U, and of O₂, F₂ and Cl₂, each have a shift that is fitted to measured formation enthalpies.", "A label such as Rb1 counts that element's sites, in the structure's order.", "The formation energy is relative to bcc Rb, Np's fitted energy and O₂'s fitted energy.", "The moments on neptunium are the spins alone, without the orbital moment, which opposes the spin and is usually as large or larger. The real moments on neptunium, and their order, may be quite different, or they may vanish.", "Neptunium has no stable isotope, so this crystal is radioactive.", "The formation energy isn't corrected for spin–orbit coupling.", "In our tests on NpO₂ and PuO₂, the gap in r²SCAN+U was 0.9 to 1.4 eV too narrow (against the measured gaps in McCleskey et al., J. Appl. Phys. 113, 013515, 2013).", "r²SCAN+U can choose the wrong magnetic order, or give one to a crystal that really has none."], "caution": "Some of these results are doubtful; see the notes after them.", "structure": {"cell": {"a": 6.871, "b": 7.746, "c": 6.376, "beta": 108.98}, "sites": [["Rb", "2e", 0, 0.1169, 0.25], ["Rb", "2e", 0, 0.6383, 0.25], ["Rb", "2f", 0.5, 0.3881, 0.25], ["Np", "2f", 0.5, 0.8924, 0.25], ["O", "4g", 0.3016, 0.2939, 0.5741], ["O", "4g", 0.3265, 0.084, 0.0172]], "relaxed_in": "r²SCAN+U (U = 1 eV on Np)", "before_relaxation": {"source": "a calculated one from the Alexandria database", "space_group": "P2/c", "cell": {"a": 6.929, "b": 7.874, "c": 6.373, "beta": 108.68}, "sites": [["Rb", "2e", 0, 0.1185, 0.25], ["Rb", "2e", 0, 0.6424, 0.25], ["Rb", "2f", 0.5, 0.3876, 0.25], ["Np", "2f", 0.5, 0.8931, 0.25], ["O", "4g", 0.3028, 0.2927, 0.5763], ["O", "4g", 0.329, 0.0831, 0.0127]]}}, "values": {"formation_energy_eV_per_atom": -2.387, "energy_above_hull_meV_per_atom": 0, "band_gap_eV": 1.76, "gap_is_direct": false, "least_direct_gap_eV": 1.77, "density_g_per_cm3": 5.77, "volume_Å3_per_atom": 20.06, "magnetic_order": "ferromagnetic", "kind_of_order_is_decided_in_this_method": false, "net_moment_μB_per_formula_unit": 2.0, "band_gap_with_spin_orbit_eV": 1.68, "dimensions_of_bonding": 3, "is_polar": false, "nearest_neighbours_Å": {"Np–O": 2.05, "Rb–O": 2.71}, "neighbours": {"Rb1": "6 O (2 at 2.77, 2 at 2.81 and 2 at 3.08 Å)", "Rb2": "6 O (2 at 2.71, 2 at 3.17 and 2 at 3.59 Å, the nearest two 158° apart)", "Rb3": "6 O (2 at 2.83, 2 at 2.86 and 2 at 2.91 Å)", "Np": "6 O (2 at 2.05, 2 at 2.16 and 2 at 2.38 Å) [NpO₆ octahedron, uneven bonds, angles 75 to 98°]", "O1": "1 Np at 2.05 Å and 5 Rb (4 at 2.71 to 2.91 and 1 at 3.59 Å)", "O2": "2 Np at 2.16 and 2.38 Å (105° apart) and 4 Rb at 2.81 to 3.17 Å"}, "shortest_distances_of_other_pairs_Å": {"Np–Np": 3.6, "Rb–Rb": 3.63, "Rb–Np": 3.84}, "lowest_mixture_of_other_formulas": [{"formula": "Rb6NpO6", "space_group": "R-3", "share_of_atoms": 0.812, "formation_energy_eV_per_atom": -2.05, "structure_is_by_analogy": true}, {"formula": "NpO2", "space_group": "Fm-3m", "share_of_atoms": 0.188, "formation_energy_eV_per_atom": -3.662, "structure_is_from": "the Materials Project"}], "energy_above_that_mixture_meV_per_atom": -35}, "notes_on_the_results": {"notes": ["Through its 6 O, Np shares edges with 2 Np. That count leaves out Rb.", "Another structure of this formula, one built by analogy with a form of Na₃NpO₄, in space group Fmmm, lies 59 meV per atom above the crystal.", "The magnetic order is undecided, since the lowest states are too close to rank with confidence.", "Occupations of the f shells' natural orbitals, out of 1 for each spin, with U = 1 eV on Np: Np, majority 0.99 × 2, 0.35, 0.30, 0.13, 0.11, 0.08 and minority 0.20 × 2, 0.11, 0.10, 0.07, 0.05, 0.01. These 5f orbitals are found without spin–orbit coupling, which would mix them, so the real states are combinations of them.", "The electrons with a U may settle in several states, and this is the lowest that a search found in this cell.", "The band gap is indirect, from Γ to a point near k = (0, 0.33, 0). At their nearest, the two edges' k-points lie 0.27 Å⁻¹ apart. Both edges of the gap belong to the majority spin. The least direct gap within one spin lies at a point near k = (0.23, 0, −0.09). Here k is in the reciprocal axes of the conventional cell."]}, "run_times": {"relaxation_and_ground_state": ["The learned potential PET-OMat, first guess at the structure, which DFT may not use (16 atoms): 7 s on 4 vCPUs (AMD EPYC).", "r²SCAN+U single point, 11 runs (16 atoms): from 20 s (36 k-points, light settings) to 1.8 min (36 k-points, spin-polarised) on 4 vCPUs (Intel Xeon), summing to 10 min.", "r²SCAN+U single point, 13 runs (spin-polarised): from 18 s (32 atoms, 18 k-points, light settings) to 67 s (16 atoms, 120 k-points) on 16 vCPUs, summing to 8.5 min.", "r²SCAN+U search for the lowest filling of the orbitals, 2 runs (16 atoms, 8 k-points, spin-polarised, light settings): 36 to 37 s each on 4 vCPUs (Intel Xeon).", "r²SCAN+U relaxation (16 atoms, 36 k-points, spin-polarised, 7 steps): 1.9 min on 16 vCPUs (Intel Xeon).", "r²SCAN+U single point with band energies, 3 runs (16 atoms, spin-polarised): from 26 s (3×3×3 k-mesh, bands at 22 k-points) to 69 s (144 k-points, bands at 100 k-points) on 16 vCPUs (Intel Xeon), summing to 2.5 min.", "r²SCAN+U+SOC single point with band energies (16 atoms, 3×3×3 k-mesh, bands at 22 k-points): 2.0 min on 16 vCPUs (Intel Xeon).", "Together these used 4.7 vCPU-hours."]}}